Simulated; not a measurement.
{"formula": "K3Zn2F7", "space_group": "I4/mmm", "property": "relaxed structure and formation energy", "method": {"name": "r²SCAN", "program": "dft", "known_error": "On oxides and halides in our tests, it missed measured formation enthalpies by 0.07 eV per atom and volumes by 1% on average. Its competing phases and elements may have used one too. Put on one zero, their energies agreed within 0.13 meV per atom in nine of ten, but about one magnetic run in fifty ended in another state."}, "notes": ["A learned potential took the relaxation's first steps, and DFT finished it. No distortion of lower symmetry was looked for, except any that an order of spins or orbitals brings, so the crystal may be unstable against one.", "The hull is built from a list of measured and predicted phases of these elements, in the same method. Most of those were relaxed by a learned potential and then loosely by DFT, which in a few left the potential's cell as it was.", "A label such as K1 counts that element's sites, in the structure's order.", "The formation energy is relative to bcc K, hcp Zn and F₂ molecules.", "Our list of phases has no other structure of this formula, so none was compared.", "The gap of a halide in r²SCAN is typically 25 to 35% too narrow, by our tests."], "values": {"formation_energy_eV_per_atom": -2.859, "energy_above_hull_meV_per_atom": 0, "cohesive_energy_eV_per_atom": 3.83, "band_gap_eV": 4.93, "gap_is_direct": false, "least_direct_gap_eV": 6.32, "density_g_per_cm3": 3.66, "volume_Å3_per_atom": 14.41, "magnetic_order": "none", "dimensions_of_bonding": 3, "is_polar": false, "nearest_neighbours_Å": {"Zn–F": 2.01, "K–F": 2.61}, "neighbours": {"K1": "12 F (8 at 2.85 and 4 at 2.86 Å) [KF₁₂ cuboctahedron]", "K2": "9 F (1 at 2.61, 4 at 2.77 and 4 at 2.87 Å)", "Zn": "6 F (1 at 2.01, 4 at 2.03 and 1 at 2.04 Å) [ZnF₆ octahedron]", "F1": "2 Zn at 2.04 Å (180° apart) and 4 K at 2.86 Å", "F2": "1 Zn at 2.01 Å and 5 K (1 at 2.61 and 4 at 2.87 Å)", "F3": "2 Zn at 2.03 Å (178° apart) and 4 K (2 at 2.77 and 2 at 2.85 Å)"}, "shortest_distances_of_other_pairs_Å": {"K–Zn": 3.41, "K–K": 3.89}, "lowest_mixture_of_other_formulas": [{"formula": "K4Zn3F10", "space_group": "I4/mmm", "share_of_atoms": 0.708, "formation_energy_eV_per_atom": -2.853, "structure_is_from": "Alexandria"}, {"formula": "K2ZnF4", "space_group": "I4/mmm", "share_of_atoms": 0.292, "formation_energy_eV_per_atom": -2.874, "structure_is_from": "the Materials Project"}], "energy_above_that_mixture_meV_per_atom": 0}, "measured": ["Measured at an unlisted temperature: a = 4.060 Å and c = 21.171 Å (Zeitschrift für Kristallographie 153, 189, 1980; COD 8103553). The relaxed volume is 0.9% smaller. In the measured cell, the relaxed fractional coordinates put every atom within 0.02 Å of its measured place.", "Measured: volume 14.54 Å³/atom (diffraction).", "Measured: volume 14.60 Å³/atom (diffraction)."], "structure": {"cell": {"a": 4.05, "c": 21.085}, "sites": [["K", "2a", 0, 0, 0], ["K", "4e", 0, 0, 0.1844], ["Zn", "4e", 0, 0, 0.4035], ["F", "2b", 0, 0, 0.5], ["F", "4e", 0, 0, 0.3083], ["F", "8g", 0, 0.5, 0.0949]], "relaxed_in": "r²SCAN", "before_relaxation": {"source": "a measured one from the Crystallography Open Database", "space_group": "I4/mmm", "cell": {"a": 4.06, "c": 21.171}, "sites": [["K", "2a", 0, 0, 0], ["K", "4e", 0, 0, 0.1851], ["Zn", "4e", 0, 0, 0.4036], ["F", "2b", 0, 0, 0.5], ["F", "4e", 0, 0, 0.3088], ["F", "8g", 0, 0.5, 0.0949]]}}, "notes_on_the_results": {"notes": ["Through its 6 F, Zn shares corners with 5 Zn (Zn–F–Zn 178 to 180°). That count leaves out K.", "The relaxed crystal is itself among the listed phases, one from the Materials Project, and the Materials Project or the COD lists a sample in its space group.", "No moments survive from a start with parallel spins.", "The band gap is indirect, from the zone-boundary point k = (0.5, 0.5, 0.5) to Γ. The least direct gap lies at a point near k = (0.06, 0, 0). Here k is in the reciprocal axes of the conventional cell."]}, "run_times": {"relaxation_and_ground_state": ["r²SCAN single point, 2 runs (12 atoms): 6 s (243 k-points) and 7 s (64 k-points, spin-polarised) on 4 vCPUs (AMD EPYC).", "r²SCAN relaxation (12 atoms, 64 k-points, 4 steps): 6 s on 4 vCPUs (AMD EPYC).", "r²SCAN single point with band energies, 4 runs (12 atoms, 64 k-points): from 6 s (bands at 10 k-points) to 8 s (bands at 52 k-points) on 4 vCPUs (AMD EPYC), summing to 27 s.", "Together these used 3.1 vCPU-minutes."]}}